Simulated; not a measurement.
{"formula": "EuPt4In", "space_group": "F-43m", "property": "orbital make-up of the electronic states", "method": {"name": "r²SCAN, with Löwdin's projections of the states", "program": "our DFT code", "known_error": "In our tests on 61 crystals, our DFT code and VASP agreed within 0.05 eV on a centre and 1 point on a share nine times in ten, but another choice of orbitals often changes a share by 10 to 60% of itself, and typically moves a centre by 0.1 eV, or by 0.3 for an early metal's d and 0.7 for a metal's p."}, "notes": ["Our DFT code projects the states on free atoms' orbitals, made orthogonal by Löwdin's method, and our own script averages over energy, so counts and shares are approximate.", "A shell's centre is the mean energy of the middle 80% of its filled states, over all its element's atoms, and its marks are the means around their 10% and 90% points. Its count includes its share of the bonds, so a formally empty shell has one too.", "Energies are from the Fermi level, and states are counted down to −12 eV, or −17 for Eu 5d, In 5s and In 5p. A shell may have gaps between its marks, so its centre is a mean and needn't be a level. Weight in a distant band can pull a mark far out, and the centre too.", "Densities of states are of both spins, and are converged to about 5%, except beside narrow peaks and in dips. Those at the Fermi level are averaged over about 0.1 eV, so beside a steep edge they take in its tail.", "The rest of the states lies in shells that aren't named, such as most elements' outer s, or in no orbital, as between the atoms. Most metals' empty p shells aren't projected on, so their neighbours' counts and shares take in part of that weight.", "The d shell of Eu is wide enough to take in part of the neighbours' states, so its weight in the filled states and at the Fermi level can be too high.", "These states are calculated without spin–orbit coupling, which would split Eu 4f, In 5p and Pt 5d.", "The remaining notes are on the crystal's structure and ground state.", "r²SCAN puts Eu's filled 4f levels too high, which narrows the gap of a compound of divalent Eu or closes it, and its volume can be 5% too small. It also binds trivalent Eu too weakly, by about 0.6 eV for each Eu atom beyond its usual error, in our test against measurement.", "r²SCAN can choose the wrong magnetic order in a metal."], "caution": "The crystal's structure or ground state is in some doubt; see the notes after the results.", "structure": {"cell": {"a": 7.64}, "sites": [["Eu", "4a", 0, 0, 0], ["Pt", "16e", 0.6244, 0.6244, 0.6244], ["In", "4c", 0.25, 0.25, 0.25]], "relaxed_in": "r²SCAN", "starting_structure": "a calculated one from the Materials Project"}, "values": {"filled_shells": {"Eu 5d": {"electrons_per_atom": 2.1, "centre_eV": -3.62, "lower_mark_eV": -6.7, "upper_mark_eV": -1.0}, "Eu 4f": {"electrons_per_atom": 6.7, "centre_eV": -0.25, "lower_mark_eV": -0.6, "upper_mark_eV": -0.2}, "Pt 5d": {"electrons_per_atom": 8.9, "centre_eV": -3.28, "lower_mark_eV": -5.6, "upper_mark_eV": -1.2}, "In 5s": {"electrons_per_atom": 1.3, "centre_eV": -5.21, "lower_mark_eV": -7.7, "upper_mark_eV": -0.8}, "In 5p": {"electrons_per_atom": 1.6, "centre_eV": -4.05, "lower_mark_eV": -6.4, "upper_mark_eV": -1.3}}, "states_at_the_fermi_level_per_eV_per_atom": 0.58, "mean_states_per_eV_per_atom_in_ranges_from_the_fermi_level": {"−1.5 to 0 eV": 1.46, "−0.3 to 0 eV": 3.25, "0 to 0.3 eV": 0.48, "0 to 1.5 eV": 0.42}, "shares_at_the_fermi_level_percent": {"Eu 4f": 46, "Pt 5d": 39, "In 5p": 4, "Eu 5d": 3, "In 5s": 2, "the rest": 7}, "states_at_the_fermi_level_per_eV_per_atom_of_its_element": {"Eu 5d": 0.1, "Eu 4f": 1.61, "Pt 5d": 0.34, "In 5s": 0.053, "In 5p": 0.13}}, "ground_state": {"method": "r²SCAN", "program": "our DFT code", "energy_above_hull_meV_per_atom": 13, "magnetic_order": "ferromagnetic"}, "notes_on_the_results": {"notes": ["Within 1.5 eV of the Fermi level the density of states, per eV and atom and averaged over about 0.1 eV, is highest (4.68) at −0.25 eV. It stays above half of that from −0.33 to −0.12 eV. Within 1.5 eV of the Fermi level it is lowest (0.29) at +1.20 eV.", "The remaining notes are on the crystal's structure and ground state.", "Spin–orbit coupling takes the ground state's density of states at the Fermi level from 0.58 to 0.85 per eV per atom. So large a change may come from a sharp peak, and is then unreliable."]}, "run_times": {"this_property": ["Our DFT code, r²SCAN single point with density of states (6 atoms, 8×8×8 k-mesh, 15×15×15 k-mesh for the density of states, spin-polarised): 90 s on 4 vCPUs (AMD EPYC)."]}}